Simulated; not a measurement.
{"formula": "FeRhIr", "space_group": "I4mm", "property": "band gap", "method": {"name": "HSE06, without phonons or spin–orbit coupling", "program": "dft", "known_error": "In our tests HSE06 closed several narrow gaps, of up to 0.3 eV, and an optical one of 0.75 eV. A zero can also be false where the real crystal has a lower symmetry."}, "notes": ["The remaining notes are on the crystal's structure and ground state.", "r²SCAN puts the magnetic metals Cr, Fe and Co too low in energy beside many of their compounds, so one that has been made can seem unstable, most of all where that element is among its competing phases.", "r²SCAN can give a metal moments that are too large, or that the real one lacks, and can choose the wrong order."], "values": {"band_gap_eV": 0.0}, "structure": {"cell": {"a": 2.721, "c": 10.856}, "sites": [["Fe", "2a", 0, 0, 0], ["Rh", "2a", 0, 0, 0.337], ["Ir", "2a", 0, 0, 0.6595]], "relaxed_in": "r²SCAN", "starting_structure": "a calculated one from the Alexandria database"}, "ground_state": {"method": "r²SCAN", "program": "dft", "energy_above_hull_meV_per_atom": 84, "band_gap_eV": 0.0, "band_gap_with_spin_orbit_eV": 0.0, "magnetic_order": "antiferromagnetic"}, "run_times": {"this_property": ["HSE06 single point with band energies (6 atoms, 300 k-points, bands at 7 k-points, spin-polarised): 62 s on 16 vCPUs (AMD EPYC).", "HSE06 single point (6 atoms, 300 k-points, spin-polarised): 27 s on 16 vCPUs (AMD EPYC).", "Together these used 24 vCPU-minutes."]}}